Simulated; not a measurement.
{"formula": "Ti3NbGa2N2", "space_group": "P3m1", "property": "relaxed structure and formation energy", "method": {"name": "r²SCAN", "program": "dft", "known_error": "On compounds other than oxides and halides in our tests, it missed measured formation enthalpies by 0.06 eV per atom and volumes by 1.6% on average. Its competing phases and elements may have used any of our builds. Put on one zero, their energies agreed within 0.13 meV per atom in nine of ten, but about one magnetic run in fifty ended in another state."}, "notes": ["A learned potential took the relaxation's first steps, and DFT finished it. No distortion of lower symmetry was looked for, except any that an order of spins or orbitals brings, so the crystal may be unstable against one.", "The hull is built from a list of measured and predicted phases of these elements, in the same method. Most of those were relaxed by a learned potential and then loosely by DFT, which in a few left the potential's cell as it was.", "In our tests the cohesive energies of 22 transition metals missed by 0.4 eV per atom on average, and a compound carries its elements' errors in proportion.", "The states at the Fermi level are averaged over about 0.1 eV.", "A label such as Ti1 counts that element's sites, in the structure's order.", "Our list of phases has no other structure of this formula, so none was compared."], "values": {"formation_energy_eV_per_atom": -1.201, "energy_above_hull_meV_per_atom": 63, "cohesive_energy_eV_per_atom": 5.67, "band_gap_eV": 0.0, "states_at_fermi_level_per_eV_per_atom": 0.48, "unenhanced_sommerfeld_coefficient_mJ_per_K2_per_mol_of_atoms": 1.14, "density_g_per_cm3": 6.37, "volume_Å3_per_atom": 13.17, "magnetic_order": "none", "dimensions_of_bonding": 3, "is_polar": true, "nearest_neighbours_Å": {"Ti–N": 2.05, "Nb–N": 2.19, "Ti–Ga": 2.77}, "neighbours": {"Ti1": "3 N at 2.05 Å, 3 Ga at 2.77 Å, 3 Nb at 2.98 Å and 6 Ti at 3.01 Å", "Ti2 and Ti3": "3 N at 2.08 to 2.09 Å, 3 Ga at 2.77 Å and 9 Ti at 2.89 to 3.01 Å", "Nb": "3 N at 2.19 Å, 3 Ga at 2.82 Å, 3 Ti at 2.98 Å and 6 Nb at 3.01 Å", "Ga1": "3 Ti at 2.77 Å, 3 Nb at 2.82 Å and 6 Ga at 3.01 Å [anticuboctahedron]", "Ga2": "6 Ti at 2.77 Å and 6 Ga at 3.01 Å [anticuboctahedron]", "N1": "6 Ti (3 at 2.08 and 3 at 2.09 Å) [NTi₆ octahedron]", "N2": "3 Ti at 2.05 Å and 3 Nb at 2.19 Å [NTi₃Nb₃ octahedron, angles 87 to 94°]"}, "lowest_mixture_of_other_formulas": [{"formula": "GaTi4N3", "space_group": "P6_3/mmc", "share_of_atoms": 0.5, "formation_energy_eV_per_atom": -1.653, "structure_is_by_analogy": true}, {"formula": "Ti2GaN", "space_group": "P6_3/mmc", "share_of_atoms": 0.25, "formation_energy_eV_per_atom": -1.325, "structure_is_from": "the Materials Project"}, {"formula": "Nb3Ga2", "space_group": "P4/mbm", "share_of_atoms": 0.156, "formation_energy_eV_per_atom": -0.449, "structure_is_from": "the Materials Project"}, {"formula": "NbGa2", "space_group": "Pnma", "share_of_atoms": 0.094, "formation_energy_eV_per_atom": -0.378, "structure_is_by_analogy": true}], "energy_above_that_mixture_meV_per_atom": 63}, "structure": {"cell": {"a": 3.011, "c": 13.424}, "sites": [["Ti", "1a", 0, 0, 0], ["Ti", "1a", 0, 0, 0.3214], ["Ti", "1b", "1/3", "2/3", 0.493], ["Nb", "1b", "1/3", "2/3", 0.8193], ["Ga", "1a", 0, 0, 0.6536], ["Ga", "1b", "1/3", "2/3", 0.1606], ["N", "1c", "2/3", "1/3", 0.4068], ["N", "1c", "2/3", "1/3", 0.9187]], "relaxed_in": "r²SCAN", "before_relaxation": {"source": "a calculated one from the Open Quantum Materials Database", "space_group": "P3m1", "cell": {"a": 3.03, "c": 13.441}, "sites": [["Ti", "1a", 0, 0, 0], ["Ti", "1a", 0, 0, 0.3236], ["Ti", "1b", "1/3", "2/3", 0.4946], ["Nb", "1b", "1/3", "2/3", 0.8197], ["Ga", "1a", 0, 0, 0.6543], ["Ga", "1b", "1/3", "2/3", 0.1616], ["N", "1c", "2/3", "1/3", 0.409], ["N", "1c", "2/3", "1/3", 0.918]]}}, "notes_on_the_results": {"notes": ["Through its 3 N, Ti1 shares edges with 3 Nb, and corners with 6 Ti (Ti–N–Ti 94°) and 3 Nb. Through their 3 N, Ti2 and Ti3 each share edges with 3 Ti, and corners with 9 Ti (Ti–N–Ti 92 to 180°). Through its 3 N, Nb shares edges with 3 Ti, and corners with 3 Ti and 6 Nb (Nb–N–Nb 87°). That count leaves out Ga.", "The formation energy is relative to ω-Ti (lower in r²SCAN than its usual form), bcc Nb, α-Ga and N₂ molecules.", "No lower state came from starting with parallel or opposed spins."]}, "run_times": {"relaxation_and_ground_state": ["The learned potential PET-MAD, first guess at the structure, which DFT may not use (8 atoms): 14 s on 4 vCPUs (AMD EPYC).", "r²SCAN single point, 9 runs (8 atoms): from 7 s (288 k-points, light settings) to 16 s (972 k-points) on 4 vCPUs (AMD EPYC), summing to 1.8 min.", "r²SCAN single point, 2 runs (16 atoms, 144 k-points, spin-polarised, light settings): 11 to 13 s each on 16 vCPUs (AMD EPYC).", "r²SCAN relaxation, 2 runs (8 atoms): 8 s (432 k-points, 5 steps) and 12 s (972 k-points, 4 steps) on 16 vCPUs (AMD EPYC).", "r²SCAN single point with band energies (8 atoms, 441 k-points, bands at 259 k-points): 11 s on 16 vCPUs (AMD EPYC).", "Together these used 23 vCPU-minutes."]}}